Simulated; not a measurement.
{"formula": "Ca2TaPt3Si4", "space_group": "P-4m2", "property": "Bader charges", "method": {"name": "r²SCAN, with Bader's analysis of the density", "program": "our DFT code", "known_error": "In our tests on over 100 crystals, our DFT code's and VASP's mean charges of an element differed by 0.01 e in the median, and by about 0.3 e at most, in perchlorates, where our DFT code's match a calculation with all the electrons."}, "notes": ["Sites are numbered by element in the order of the structure's list, and are given only where an element's atoms differ by 0.05 e or more.", "A Bader charge is not an oxidation state: in a salt it's usually smaller, and in an alloy it also counts how the atoms share the space.", "Our own script averages the atoms' charges, and gives any maximum of the density on a bond between two like atoms of a non-metal or metalloid to those atoms.", "Electrons between the atoms, as in an electride, count as an atom's unless the density has a maximum there.", "The values leave out spin–orbit coupling."], "values": {"mean_charges_e": {"Ca": 1.43, "Ta": 1.12, "Pt": -1.89, "Si": 0.42}, "charges_of_unlike_sites_e": {"Pt1": -1.48, "Pt2": -2.09, "Si1": 1.11, "Si2": 1.1, "Si3": -0.26}, "mean_basin_volumes_Å3": {"Ca": 12.9, "Ta": 16.2, "Pt": 25.9, "Si": 14.8}}, "structure": {"cell": {"a": 4.11, "c": 10.591}, "sites": [["Ca", "2g", 0, 0.5, 0.2573], ["Ta", "1a", 0, 0, 0], ["Pt", "1b", 0.5, 0.5, 0], ["Pt", "2g", 0, 0.5, 0.6218], ["Si", "1c", 0.5, 0.5, 0.5], ["Si", "1d", 0, 0, 0.5], ["Si", "2g", 0, 0.5, 0.8547]], "relaxed_in": "r²SCAN", "starting_structure": "a calculated one from the Alexandria database"}, "ground_state": {"method": "r²SCAN", "program": "our DFT code", "energy_above_hull_meV_per_atom": 72, "magnetic_order": "none"}, "run_times": {"this_property": ["Our DFT code, r²SCAN single point with Bader charges (10 atoms, 486 k-points): 63 s on 4 vCPUs (Intel Xeon)."]}}